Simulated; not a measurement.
{"formula": "CuMg2InS4", "space_group": "I-42m", "property": "point defect", "of": {"defect": "Cu on Mg's site"}, "method": {"name": "r²SCAN supercell at one k-point, searched from several starting structures in PBEsol, corrected for its size, and set against HSE06's band edges", "program": "VASP 6.6.1, with our DFT code for the band edges and the permittivity, and pydefect 0.10.1 for the correction"}, "notes": ["Charges from +1 to −3 were calculated, in a supercell of 48 atoms whose images lie 10.5 Å apart. There, at one mean-value k-point, away from Γ, VASP relaxed 16 defect structures with PBEsol, and then, with r²SCAN, the best at each charge that the defect held. A relaxation stops, often at its first step in the second functional, once it is predicted to gain under 4 meV more in the first or 8 meV in the second, and that gain is counted. One that runs out of steps may have up to 50 meV left. The size correction (after Kumagai and Oba) uses a static permittivity of 7.9 to 8.0 by axis.", "Where Cu has a partly filled d or f shell, its levels are less sure, since r²SCAN misplaces such a shell.", "The remaining notes are on the crystal's structure and ground state.", "r²SCAN puts Cu's and Ag's filled d levels too high, so such a compound's gap is typically 0.6 to 1.1 eV too narrow, and can close."], "caution": "Some of these results are doubtful; see the notes after them.", "values": {"host_band_gap_eV": 2.4, "stable_charges": null, "transition_levels": [{"charges": "0/-1", "above_valence_band_eV": null, "below_conduction_band_eV": null}], "formation_energy_with_fermi_level_at_valence_band_top_eV": {"0": null, "-1": 1.51}, "formation_energy_with_fermi_level_in_mid_gap_eV": null, "growth_for_these_energies": {"favours_the_defect": "most", "chemical_potentials_from_elements_at_0_K_eV": {"Cu": null, "Mg": null}, "in_equilibrium_with": null}, "opposite_growth": {"chemical_potentials_from_elements_at_0_K_eV": {"Cu": 0.0, "Mg": -2.2}, "in_equilibrium_with": ["the phases into which the crystal would decompose, in its place", "elemental Cu", "solid CuInS₂ from the Materials Project", "solid MgIn₂S₄ from the Materials Project"], "adds_to_formation_energy_eV": 0.51}, "unpaired_electrons": {"0": 1, "-1": 0}}, "structure": {"cell": {"a": 5.609, "c": 11.159}, "sites": [["Cu", "2a", 0, 0, 0], ["Mg", "4d", 0, 0.5, 0.25], ["In", "2b", 0, 0, 0.5], ["S", "8i", 0.2385, 0.2385, 0.1223]], "relaxed_in": "r²SCAN", "starting_structure": "a calculated one, made by putting other elements into a structure from the Materials Project or the Crystallography Open Database and relaxing it with the learned potential PET-OMat"}, "ground_state": {"method": "r²SCAN", "program": "our DFT code", "energy_above_hull_meV_per_atom": 28, "magnetic_order": "none"}, "notes_on_the_results": {"notes": ["Aligned by the mean electrostatic potential, HSE06's valence-band top lies 0.77 eV below r²SCAN's, and its conduction-band bottom 0.09 eV above r²SCAN's, whose gap is 1.54 eV with the supercell's settings. Unless it is said below, a deep level stays put while those edges move, so its depth changes by that edge's shift.", "It isn't clear whether one of its orbitals shifts with a band edge from r²SCAN to HSE06, which leaves its donor level (between 1.76 and 2.40 eV below the conduction-band bottom) unsettled.", "At a charge of −1, it has 4 S at 2.33 Å, where Mg had 4 S at 2.44 Å. At a charge of 0, with one unpaired electron and 46% of the atoms' spin on three Cu, it has 4 S at 2.33 Å, where Mg had 4 S at 2.44 Å.", "These energies put the crystal 28 meV per atom above its competing phases of other formulas, which is within the functional's error, so it is taken as level with them, which narrows the chemical potentials' range or fixes them.", "The following capture's numbers are only for information, and aren't settled, since the energy of one of its two charges isn't. At a charge of −1 the defect can capture a hole from the valence-band top, which frees 1.24 eV. The atoms then move, by 0.9 amu^½ Å in mass-weighted distance, and give 0.12 eV to phonons, so the emission peaks at 1.12 eV. Of that relaxation, 0.09 eV is the correction for the cell's size, mostly for the ions' polarisation beyond it. The motion and its forces are only those within the cell. They relax too little within the cell for the phonons' energy to be told from noise, but by a classical estimate the band is 0.18 eV wide at half its height at 300 K. As it came, that energy is 32 meV, for a Huang–Rhys factor of 3.6, which is only for information. The two states' parabolas cross 2.7 eV up, which is the classical barrier to capture without light. Any error in HSE06's gap passes into these energies. This isn't the light of a transition within Cu's own d or f shells, which wasn't calculated. With so little relaxation the barrier can't be told from noise either. In our tests in GaN, this method's emission peaks were 0.15 to 0.9 eV too low.", "This method gives each carrier all of its band edge's move from r²SCAN to HSE06, or none of it, though a carrier may really take a part. Carriers that several atoms near the defect share are given none, which may leave the calculated state too low at a charge of +1 and 0. Carriers in a wide orbital are given all of it, which raises the calculated state by 0.8 eV at a charge of +1, and may be too much. So the energy at a charge of +1 or 0 turns on that, and isn't settled. That leaves the list of stable charges and the level (0/−1) unsettled.", "These numbers aren't settled, and are only for information. The charges that came out stable are 0 and −1. With the Fermi level at the valence-band top, the formation energy came out at 0.41 eV at a charge of +1 and 0.28 eV at 0. Counted from the valence-band top, the runs put the level (0/−1) at 1.24 eV. In mid-gap the formation energy came out at 0.28 eV.", "With the Fermi level near enough to the conduction-band bottom its energy may be below zero, and if so it would form until it had pushed the Fermi level back.", "Only the nearest neighbours are listed, so longer bonds may be left out. HSE06 often makes so wide a gap too narrow, by a few tenths of an eV or, in the widest, by over 2 eV, so levels may lie further from one edge or both than is given, and one just inside the true gap may be missed. The edges' error also passes into the formation energies of charged states, and of those with a shallow or localised carrier.", "At one or more charges, the potentials at the distant atoms, on which the correction for the supercell's size is aligned, disagree among themselves. So that correction is unusually uncertain there, and the values that it's likeliest to spoil aren't given.", "A further or more stable competing phase may rule out the chemical potentials that this study found for its formation energies, so those potentials aren't given. The formation energies themselves would hardly change."], "on_the_method": {"known_error": "This sort of defect wasn't checked systematically, but donors' levels deeper than 0.1 eV were 0.4 eV from measured ones on average, and anion vacancies' 0.6 eV; formation energies were 0.5 eV off for Schottky and Frenkel pairs, nearly all in halides, and a like calculation of neutral oxygen vacancies was 0.8 eV off."}}, "run_times": {"this_property": ["Our DFT code, r²SCAN single point (8 atoms, 75 k-points): 8 s on 4 vCPUs (AMD EPYC).", "Our DFT code, HSE06 single point (8 atoms, 75 k-points): 22 s on 16 vCPUs (AMD EPYC).", "Our DFT code, r²SCAN single point with band energies (8 atoms, 5×5×5 k-mesh, bands at 4 k-points): 8 s on 4 vCPUs (AMD EPYC).", "Our DFT code, r²SCAN DFPT Γ-point phonons, permittivity and Born charges with their ground state (8 atoms, 5×5×5 k-mesh, further k-points of its own for the field's response): 29 s on 16 vCPUs (AMD EPYC).", "pydefect, finite-size charge corrections, 24 runs: 2 to 3 s each on 4 vCPUs (Intel Xeon), summing to 51 s.", "Its runs, timed or not, include those on the perfect crystal, and any on an element, but not those behind its hull of competing phases."]}}